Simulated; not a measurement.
{"material": "Ni(111) on Ca-ended CaSnO₃(010) (orthorhombic perovskite structure)", "family": "metal films on oxides and halides", "design": {"metal": "Ni(111)", "substrate": "CaSnO3(010):Ca"}, "interface": "Ni(111) on Ca-ended CaSnO₃(010) (orthorhombic perovskite structure)", "metal_structure": "fcc", "model": "A clean film on a clean face, at 0 K. It is strained to a common cell with at least six of its atoms to a layer, and never to a smaller one or a multiple of that, even where the two lattices match, so it usually meets the face at many different sites. The work of adhesion is the work to part them, or twice the metal's surface energy if that is less. The contact angle follows from it by the Young–Dupré equation.", "method": "r²SCAN+rVV10 with PAW at 450 eV, in the DFT code. The learned potential PET-MAD searched for the face's reconstruction and the film's placing, and DFT relaxed the lowest that it found, with the ceramic's lower half held and the film's outer layers rigid. There is no dipole correction. Each material's crystal and surface energy, and an insulator's band edges, were calculated once beforehand, and aren't among this design's timed runs.", "check_against_measurements": {"summary": "The work of adhesion was compared with published wetting, mostly read at second hand (Harding 1970, Ogino 1973, Li 1992, Gladkikh 2015, and others). Nearly all is of liquid drops, whose works were divided by 0.78, the median ratio of the liquids' measured tensions to the calculated surface energies. On 46 pairs, changes were 0.73 J/m² off, against 0.84 for predicting none, but changes of substrate alone were no better than predicting none, and Fe, Co and Ni on silica came out about 1 J/m² too low. So the least change is supported only for a change of metal. A single contact angle, fitted to all pairs, does better, at 0.60. Pairs that reacted in the laboratory were left out, though some are allowed here, such as Ti on MgO. The angle was not scored, and the height and the barrier are unchecked. Three pairs that were found later, on Y₂O₃ and BaTiO₃, were missed by 0.4 to 0.6 J/m², and leave those figures nearly as they are. Only 16 of the listed crystals were compared, so the rest are unchecked, as are films of Sb, Bi and compounds.", "properties": {"work of adhesion": {"bar": "missed, with an error in a change of 0.73 J/m² where at most 0.45 was allowed, and 73% of signs right where 80% were needed", "least_change_taken_as_resolved": "0.8 J/m²"}}, "failed": {"a work of adhesion's change between two substrates": "an error in a change of 0.68 J/m², against a bar of 0.45 and 0.60 for predicting no change"}}, "warnings": ["This face's ending names its highest atoms, or an ionic crystal's highest cation, which needn't make up its whole outer plane.", "A barrier below about 1 eV may be no barrier at all, since r²SCAN's Fermi level stops near its own conduction edge, which lies up to 0.8 eV below HSE06's.", "The pair was screened for reactions by a potential with no spin, which can miss this metal's."], "work_of_adhesion_J_per_m2": 1.12, "work_to_part_J_per_m2": 1.12, "work_to_part_before_sides_relax_J_per_m2": 1.51, "work_to_part_by_PET_MAD_J_per_m2": 0.92, "given_back_as_sides_relax_J_per_m2": {"film": 0.31, "ceramic": 0.09}, "contact_angle_degrees": 123, "metal_surface_energy_J_per_m2": 2.47, "ceramic_surface_energy_mean_of_both_faces_J_per_m2": 1.57, "first_layer_above_highest_ceramic_atom_angstrom": 2.19, "first_layer_to_nearest_ceramic_atom": {"Ni–Ca": {"least_angstrom": 2.67, "mean_angstrom": 2.97, "film_atoms": 23, "film_atoms_near_the_least": 12, "near_means_within_angstrom": 0.35}, "Ni–O": {"least_angstrom": 2.02, "mean_angstrom": 2.77, "film_atoms": 23, "film_atoms_near_the_least": 7, "near_means_within_angstrom": 0.35}, "Ni–Sn": {"least_angstrom": 3.94, "mean_angstrom": 4.51, "film_atoms": 23, "film_atoms_near_the_least": 7, "near_means_within_angstrom": 0.35}}, "in_the_top_angstrom_of_a_cell_of_the_bare_face": "2 O and 2 Ca", "area_angstrom2": 124.7, "film_principal_strains": [0.0612, -0.0181], "angle_as_laid_between_film_shortest_in_plane_bond_and_face_shortest_repeat_degrees": 22.4, "k_mesh": [3, 2, 1], "electron_barrier_with_HSE06_edges_eV": 0.72, "ceramic_HSE06_gap_on_its_mesh_eV": 4.28, "barrier_range_over_the_middle_atoms_eV": 0.32, "barrier_definition": "The bulk's HSE06 conduction edge, lined up on the electrostatic potential at the slab's middle atoms, less the slab's r²SCAN+rVV10 Fermi level. The range is the span of those atoms' line-ups. That span is between single sites of a thin, relaxed slab, and isn't the mean's error. In 173 test designs the innermost atoms alone moved the mean by at most about 0.25 eV.", "bulk_HSE06_and_r2SCAN_edges_seconds_on_16_CPUs": 194, "crystals": ["CaSnO₃ is indexed in Pnma, with a = 5.670 Å, b = 7.870 Å, c = 5.498 Å, as DFT relaxed it. It started from the Crystallography Open Database's entry 9015404, which PET-MAD relaxed first."], "structure_relaxed_by_PET_MAD": {"cell_angstrom": [[10.995, 0.0, 0.0], [0.0, 11.341, 0.0], [0.0, 0.0, 33.363]], "elements": ["Ca", "Ca", "Ca", "Ca", "Ca", "Ca", "Ca", "Ca", "O", "O", "O", "O", "O", "O", "O", "O", "O", "O", "O", "O", "O", "O", "O", "O", "Sn", "Sn", "Sn", "Sn", "Sn", "Sn", "Sn", "Sn", "O", "O", "O", "O", "O", "O", "O", "O", "Ca", "Ca", "Ca", "Ca", "Ca", "Ca", "Ca", "Ca", "O", "O", "O", "O", "O", "O", "O", "O", "O", "O", "O", "O", "O", "O", "O", "O", "Sn", "Sn", "Sn", "Sn", "Sn", "Sn", "Sn", "Sn", "O", "O", "O", "O", "O", "O", "O", "O", "Ca", "Ca", "Ca", "Ca", "Ca", "Ca", "Ca", "Ca", "O", "O", "O", "O", "O", "O", "O", "O", "O", "O", "O", "O", "O", "O", "O", "O", "Sn", "Sn", "Sn", "Sn", "Sn", "Sn", "Sn", "Sn", "O", "O", "O", "O", "O", "O", "O", "O", "Ca", "Ca", "Ca", "Ca", "Ca", "Ca", "Ca", "Ca", "O", "O", "O", "O", "O", "O", "O", "O", "O", "O", "O", "O", "O", "O", "O", "O", "Sn", "Sn", "Sn", "Sn", "Sn", "Sn", "Sn", "Sn", "O", "O", "O", "O", "O", "O", "O", "O", "Ni", "Ni", "Ni", "Ni", "Ni", "Ni", "Ni", "Ni", "Ni", "Ni", "Ni", "Ni", "Ni", "Ni", "Ni", "Ni", "Ni", "Ni", "Ni", "Ni", "Ni", "Ni", "Ni", "Ni", "Ni", "Ni", "Ni", "Ni", "Ni", "Ni", "Ni", "Ni", "Ni", "Ni", "Ni", "Ni", "Ni", "Ni", "Ni", "Ni", "Ni", "Ni", "Ni", "Ni", "Ni", "Ni", "Ni", "Ni", "Ni", "Ni", "Ni", "Ni", "Ni", "Ni", "Ni", "Ni", "Ni", "Ni", "Ni", "Ni", "Ni", "Ni", "Ni", "Ni", "Ni", "Ni", "Ni", "Ni", "Ni", "Ni", "Ni", "Ni", "Ni", "Ni", "Ni", "Ni", "Ni", "Ni", "Ni", "Ni", "Ni", "Ni", "Ni", "Ni", "Ni", "Ni", "Ni", "Ni", "Ni", "Ni", "Ni", "Ni"], "positions_angstrom": [[2.87, 11.152, 19.477], [2.71, 5.366, 19.515], [8.16, 10.951, 19.515], [8.351, 5.379, 19.541], [10.892, 8.327, 19.474], [11.045, 2.49, 19.507], [5.521, 8.119, 19.544], [5.423, 2.541, 19.522], [3.38, 8.9, 19.802], [3.155, 3.028, 19.747], [8.612, 8.57, 19.766], [8.884, 3.103, 19.778], [4.954, 5.737, 19.833], [5.144, 0.212, 19.751], [10.573, 6.038, 19.778], [10.345, 0.217, 19.752], [1.675, 6.9, 18.168], [1.609, 1.183, 18.164], [7.134, 6.772, 18.166], [7.198, 1.153, 18.129], [1.146, 9.736, 18.212], [1.087, 4.038, 18.153], [6.568, 9.624, 18.124], [6.621, 3.966, 18.201], [2.778, 8.561, 17.792], [2.711, 2.846, 17.715], [8.199, 8.457, 17.71], [8.279, 2.844, 17.774], [-0.022, 11.34, 17.754], [0.027, 5.727, 17.744], [5.542, 11.347, 17.713], [5.496, 5.62, 17.778], [3.829, 10.278, 17.324], [3.796, 4.552, 17.353], [9.295, 10.192, 17.403], [9.323, 4.603, 17.388], [4.445, 7.39, 17.437], [4.43, 1.734, 17.408], [9.938, 7.427, 17.338], [9.95, 1.737, 17.326], [2.83, 5.996, 15.736], [2.781, 0.278, 15.694], [8.285, 5.929, 15.714], [8.338, 0.315, 15.741], [5.412, 8.8, 15.742], [5.45, 3.112, 15.725], [10.958, 8.788, 15.697], [10.923, 3.158, 15.714], [2.241, 8.331, 15.792], [2.182, 2.605, 15.76], [7.664, 8.252, 15.753], [7.723, 2.655, 15.78], [0.521, 11.112, 15.778], [0.565, 5.49, 15.77], [6.079, 11.137, 15.753], [6.023, 5.438, 15.787], [4.405, 7.343, 14.242], [4.402, 1.672, 14.236], [9.899, 7.348, 14.22], [9.905, 1.679, 14.224], [3.852, 10.184, 14.219], [3.833, 4.512, 14.23], [9.332, 10.176, 14.237], [9.351, 4.51, 14.228], [-0.015, -0.011, 13.77], [-0.001, 5.669, 13.769], [5.5, -0.009, 13.765], [5.486, 5.655, 13.775], [2.762, 8.5, 13.773], [2.754, 2.826, 13.767], [8.246, 8.49, 13.767], [8.255, 2.826, 13.771], [1.071, 9.618, 13.4], [1.071, 3.95, 13.391], [6.57, 9.617, 13.38], [6.568, 3.946, 13.396], [1.681, 6.793, 13.393], [1.679, 1.105, 13.396], [7.172, 6.771, 13.389], [7.177, 1.119, 13.386], [2.671, 11.034, 11.799], [2.671, 5.364, 11.799], [8.168, 11.034, 11.799], [8.168, 5.364, 11.799], [0.078, 8.199, 11.799], [0.078, 2.528, 11.799], [5.575, 8.199, 11.799], [5.575, 2.528, 11.799], [3.321, 8.724, 11.799], [3.321, 3.053, 11.799], [8.819, 8.724, 11.799], [8.819, 3.053, 11.799], [4.925, 5.888, 11.799], [4.925, 0.218, 11.799], [10.423, 5.888, 11.799], [10.423, 0.218, 11.799], [1.653, 6.813, 10.271], [1.653, 1.143, 10.271], [7.151, 6.813, 10.271], [7.151, 1.143, 10.271], [1.094, 9.648, 10.271], [1.094, 3.978, 10.271], [6.592, 9.648, 10.271], [6.592, 3.978, 10.271], [2.748, 8.496, 9.84], [2.748, 2.826, 9.84], [8.246, 8.496, 9.84], [8.246, 2.826, 9.84], [10.994, 11.331, 9.84], [10.994, 5.661, 9.84], [5.497, 11.331, 9.84], [5.497, 5.661, 9.84], [3.848, 10.178, 9.361], [3.848, 4.507, 9.361], [9.345, 10.178, 9.361], [9.345, 4.507, 9.361], [4.397, 7.342, 9.36], [4.397, 1.672, 9.36], [9.894, 7.342, 9.36], [9.894, 1.672, 9.36], [2.863, 5.959, 7.794], [2.863, 0.289, 7.794], [8.361, 5.959, 7.794], [8.361, 0.289, 7.794], [5.381, 8.794, 7.794], [5.381, 3.124, 7.794], [10.878, 8.794, 7.794], [10.878, 3.124, 7.794], [2.163, 8.29, 7.878], [2.163, 2.62, 7.878], [7.66, 8.29, 7.878], [7.66, 2.62, 7.878], [0.584, 11.125, 7.878], [0.584, 5.455, 7.878], [6.081, 11.125, 7.878], [6.081, 5.455, 7.878], [4.324, 7.276, 6.255], [4.324, 1.606, 6.255], [9.821, 7.276, 6.255], [9.821, 1.606, 6.255], [3.92, 10.112, 6.255], [3.92, 4.441, 6.255], [9.417, 10.112, 6.255], [9.417, 4.441, 6.255], [0.097, 0.029, 5.933], [0.097, 5.699, 5.933], [5.594, 0.029, 5.933], [5.594, 5.699, 5.933], [2.649, 8.534, 5.933], [2.649, 2.864, 5.933], [8.147, 8.534, 5.933], [8.147, 2.864, 5.933], [1.015, 9.614, 5.5], [1.015, 3.944, 5.5], [6.513, 9.614, 5.5], [6.513, 3.944, 5.5], [1.73, 6.779, 5.5], [1.73, 1.109, 5.5], [7.228, 6.779, 5.5], [7.228, 1.109, 5.5], [7.984, 10.273, 22.13], [10.072, 11.625, 21.683], [9.191, 14.188, 21.699], [8.891, 16.645, 22.173], [8.415, 7.92, 21.592], [12.316, 10.583, 22.005], [11.933, 13.066, 22.072], [11.362, 15.46, 22.0], [10.891, 17.795, 21.667], [10.386, 9.204, 22.089], [14.212, 12.109, 22.087], [13.814, 14.525, 21.649], [13.229, 17.004, 22.131], [12.675, 8.094, 21.999], [16.48, 11.178, 21.621], [16.118, 13.631, 22.148], [15.737, 16.197, 21.713], [15.144, 18.511, 22.037], [14.609, 9.481, 21.731], [7.385, 12.65, 22.018], [6.981, 15.158, 22.019], [17.605, 17.663, 22.025], [17.101, 8.766, 22.101], [7.574, 8.706, 23.911], [9.428, 10.231, 23.959], [8.957, 12.618, 23.785], [8.485, 15.095, 23.912], [7.939, 17.647, 23.964], [11.799, 9.206, 23.955], [11.318, 11.676, 23.9], [10.793, 14.124, 23.876], [10.411, 16.58, 23.927], [9.888, 7.655, 23.783], [13.728, 10.667, 23.898], [13.272, 13.172, 23.957], [12.772, 15.553, 23.904], [12.22, 18.1, 23.916], [16.017, 9.768, 23.852], [15.652, 12.173, 23.939], [15.097, 14.727, 23.864], [14.695, 17.108, 23.931], [14.169, 8.225, 23.909], [6.936, 11.217, 23.918], [17.552, 13.698, 23.978], [17.028, 16.156, 23.898], [16.574, 18.644, 23.956], [7.024, 7.331, 25.862], [8.937, 8.81, 25.862], [8.459, 11.275, 25.862], [7.981, 13.74, 25.862], [7.503, 16.206, 25.862], [11.327, 7.824, 25.862], [10.849, 10.289, 25.862], [10.371, 12.754, 25.862], [9.893, 15.22, 25.862], [9.415, 17.685, 25.862], [13.239, 9.303, 25.862], [12.761, 11.768, 25.862], [12.283, 14.234, 25.862], [11.805, 16.699, 25.862], [15.629, 8.317, 25.862], [15.151, 10.782, 25.862], [14.673, 13.248, 25.862], [14.195, 15.713, 25.862], [13.717, 18.178, 25.862], [17.542, 9.796, 25.862], [17.064, 12.261, 25.862], [16.586, 14.727, 25.862], [16.108, 17.192, 25.862], [7.981, 9.96, 27.863], [9.893, 11.44, 27.863], [9.415, 13.905, 27.863], [8.937, 16.37, 27.863], [8.459, 7.495, 27.863], [12.283, 10.453, 27.863], [11.805, 12.919, 27.863], [11.327, 15.384, 27.863], [10.849, 17.849, 27.863], [10.371, 8.974, 27.863], [14.195, 11.933, 27.863], [13.717, 14.398, 27.863], [13.239, 16.863, 27.863], [12.761, 7.988, 27.863], [16.586, 10.946, 27.863], [16.108, 13.412, 27.863], [15.63, 15.877, 27.863], [15.151, 18.342, 27.863], [14.673, 9.467, 27.863], [7.503, 12.426, 27.863], [7.025, 14.891, 27.863], [17.542, 17.356, 27.863], [17.064, 8.481, 27.863]]}, "structure_relaxed_by_DFT": {"cell_angstrom": [[10.995, 0.0, 0.0], [0.0, 11.341, 0.0], [0.0, 0.0, 33.363]], "elements": ["Ca", "Ca", "Ca", "Ca", "Ca", "Ca", "Ca", "Ca", "O", "O", "O", "O", "O", "O", "O", "O", "O", "O", "O", "O", "O", "O", "O", "O", "Sn", "Sn", "Sn", "Sn", "Sn", "Sn", "Sn", "Sn", "O", "O", "O", "O", "O", "O", "O", "O", "Ca", "Ca", "Ca", "Ca", "Ca", "Ca", "Ca", "Ca", "O", "O", "O", "O", "O", "O", "O", "O", "O", "O", "O", "O", "O", "O", "O", "O", "Sn", "Sn", "Sn", "Sn", "Sn", "Sn", "Sn", "Sn", "O", "O", "O", "O", "O", "O", "O", "O", "Ca", "Ca", "Ca", "Ca", "Ca", "Ca", "Ca", "Ca", "O", "O", "O", "O", "O", "O", "O", "O", "O", "O", "O", "O", "O", "O", "O", "O", "Sn", "Sn", "Sn", "Sn", "Sn", "Sn", "Sn", "Sn", "O", "O", "O", "O", "O", "O", "O", "O", "Ca", "Ca", "Ca", "Ca", "Ca", "Ca", "Ca", "Ca", "O", "O", "O", "O", "O", "O", "O", "O", "O", "O", "O", "O", "O", "O", "O", "O", "Sn", "Sn", "Sn", "Sn", "Sn", "Sn", "Sn", "Sn", "O", "O", "O", "O", "O", "O", "O", "O", "Ni", "Ni", "Ni", "Ni", "Ni", "Ni", "Ni", "Ni", "Ni", "Ni", "Ni", "Ni", "Ni", "Ni", "Ni", "Ni", "Ni", "Ni", "Ni", "Ni", "Ni", "Ni", "Ni", "Ni", "Ni", "Ni", "Ni", "Ni", "Ni", "Ni", "Ni", "Ni", "Ni", "Ni", "Ni", "Ni", "Ni", "Ni", "Ni", "Ni", "Ni", "Ni", "Ni", "Ni", "Ni", "Ni", "Ni", "Ni", "Ni", "Ni", "Ni", "Ni", "Ni", "Ni", "Ni", "Ni", "Ni", "Ni", "Ni", "Ni", "Ni", "Ni", "Ni", "Ni", "Ni", "Ni", "Ni", "Ni", "Ni", "Ni", "Ni", "Ni", "Ni", "Ni", "Ni", "Ni", "Ni", "Ni", "Ni", "Ni", "Ni", "Ni", "Ni", "Ni", "Ni", "Ni", "Ni", "Ni", "Ni", "Ni", "Ni", "Ni"], "positions_angstrom": [[2.846, 11.088, 19.459], [2.771, 5.372, 19.484], [8.184, 10.929, 19.48], [8.346, 5.358, 19.494], [10.905, 8.286, 19.437], [11.044, 2.468, 19.484], [5.516, 8.15, 19.497], [5.434, 2.51, 19.494], [3.344, 8.832, 19.718], [3.2, 3.06, 19.685], [8.641, 8.572, 19.703], [8.884, 3.087, 19.704], [5.011, 5.825, 19.749], [5.102, 0.182, 19.687], [10.541, 6.018, 19.705], [10.357, 0.205, 19.68], [1.7, 6.85, 18.099], [1.633, 1.155, 18.122], [7.178, 6.748, 18.075], [7.206, 1.126, 18.087], [1.123, 9.692, 18.13], [1.079, 4.003, 18.106], [6.571, 9.609, 18.058], [6.603, 3.94, 18.137], [2.783, 8.537, 17.748], [2.726, 2.842, 17.701], [8.225, 8.452, 17.685], [8.286, 2.828, 17.748], [-0.021, 11.332, 17.726], [0.026, 5.704, 17.723], [5.532, 11.336, 17.69], [5.507, 5.63, 17.746], [3.832, 10.253, 17.265], [3.816, 4.544, 17.296], [9.309, 10.181, 17.32], [9.334, 4.574, 17.313], [4.451, 7.384, 17.336], [4.427, 1.718, 17.336], [9.945, 7.403, 17.264], [9.946, 1.716, 17.259], [2.837, 6.004, 15.735], [2.795, 0.297, 15.699], [8.298, 5.947, 15.716], [8.34, 0.321, 15.732], [5.424, 8.813, 15.726], [5.449, 3.127, 15.73], [10.952, 8.807, 15.695], [10.921, 3.167, 15.712], [2.224, 8.32, 15.753], [2.179, 2.609, 15.738], [7.669, 8.258, 15.721], [7.714, 2.642, 15.751], [0.541, 11.116, 15.746], [0.578, 5.476, 15.74], [6.084, 11.136, 15.725], [6.04, 5.433, 15.75], [4.417, 7.362, 14.205], [4.413, 1.693, 14.208], [9.915, 7.368, 14.185], [9.917, 1.698, 14.191], [3.842, 10.204, 14.19], [3.826, 4.532, 14.2], [9.326, 10.198, 14.201], [9.342, 4.529, 14.198], [-0.006, -0.001, 13.767], [0.005, 5.675, 13.767], [5.502, -0.0, 13.762], [5.493, 5.663, 13.771], [2.759, 8.507, 13.768], [2.753, 2.836, 13.767], [8.247, 8.499, 13.763], [8.252, 2.835, 13.769], [1.079, 9.634, 13.363], [1.078, 3.964, 13.356], [6.577, 9.634, 13.348], [6.576, 3.962, 13.359], [1.676, 6.808, 13.356], [1.676, 1.124, 13.363], [7.167, 6.791, 13.353], [7.17, 1.135, 13.352], [2.671, 11.034, 11.799], [2.671, 5.364, 11.799], [8.168, 11.034, 11.799], [8.168, 5.364, 11.799], [0.078, 8.199, 11.799], [0.078, 2.528, 11.799], [5.575, 8.199, 11.799], [5.575, 2.528, 11.799], [3.321, 8.724, 11.799], [3.321, 3.053, 11.799], [8.819, 8.724, 11.799], [8.819, 3.053, 11.799], [4.925, 5.888, 11.799], [4.925, 0.218, 11.799], [10.423, 5.888, 11.799], [10.423, 0.218, 11.799], [1.653, 6.813, 10.271], [1.653, 1.143, 10.271], [7.151, 6.813, 10.271], [7.151, 1.143, 10.271], [1.094, 9.648, 10.271], [1.094, 3.978, 10.271], [6.592, 9.648, 10.271], [6.592, 3.978, 10.271], [2.748, 8.496, 9.84], [2.748, 2.826, 9.84], [8.246, 8.496, 9.84], [8.246, 2.826, 9.84], [10.994, 11.331, 9.84], [10.994, 5.661, 9.84], [5.497, 11.331, 9.84], [5.497, 5.661, 9.84], [3.848, 10.178, 9.361], [3.848, 4.507, 9.361], [9.345, 10.178, 9.361], [9.345, 4.507, 9.361], [4.397, 7.342, 9.36], [4.397, 1.672, 9.36], [9.894, 7.342, 9.36], [9.894, 1.672, 9.36], [2.863, 5.959, 7.794], [2.863, 0.289, 7.794], [8.361, 5.959, 7.794], [8.361, 0.289, 7.794], [5.381, 8.794, 7.794], [5.381, 3.124, 7.794], [10.878, 8.794, 7.794], [10.878, 3.124, 7.794], [2.163, 8.29, 7.878], [2.163, 2.62, 7.878], [7.66, 8.29, 7.878], [7.66, 2.62, 7.878], [0.584, 11.125, 7.878], [0.584, 5.455, 7.878], [6.081, 11.125, 7.878], [6.081, 5.455, 7.878], [4.324, 7.276, 6.255], [4.324, 1.606, 6.255], [9.821, 7.276, 6.255], [9.821, 1.606, 6.255], [3.92, 10.112, 6.255], [3.92, 4.441, 6.255], [9.417, 10.112, 6.255], [9.417, 4.441, 6.255], [0.097, 0.029, 5.933], [0.097, 5.699, 5.933], [5.594, 0.029, 5.933], [5.594, 5.699, 5.933], [2.649, 8.534, 5.933], [2.649, 2.864, 5.933], [8.147, 8.534, 5.933], [8.147, 2.864, 5.933], [1.015, 9.614, 5.5], [1.015, 3.944, 5.5], [6.513, 9.614, 5.5], [6.513, 3.944, 5.5], [1.73, 6.779, 5.5], [1.73, 1.109, 5.5], [7.228, 6.779, 5.5], [7.228, 1.109, 5.5], [7.945, 10.194, 22.101], [10.003, 11.579, 21.73], [9.244, 14.137, 21.741], [8.867, 16.597, 22.136], [8.406, 7.796, 21.643], [12.286, 10.58, 22.027], [11.862, 13.058, 22.076], [11.333, 15.47, 22.009], [10.858, 17.84, 21.715], [10.375, 9.151, 22.067], [14.177, 12.085, 22.079], [13.766, 14.488, 21.656], [13.19, 16.997, 22.106], [12.694, 8.094, 21.989], [16.505, 11.13, 21.627], [16.102, 13.569, 22.13], [15.645, 16.068, 21.883], [15.119, 18.468, 22.022], [14.624, 9.508, 21.809], [7.405, 12.607, 22.023], [6.978, 15.074, 22.032], [17.531, 17.561, 21.956], [17.062, 8.692, 22.09], [7.523, 8.724, 23.948], [9.41, 10.217, 23.952], [8.945, 12.639, 23.839], [8.463, 15.116, 23.94], [7.911, 17.67, 23.916], [11.791, 9.215, 23.965], [11.299, 11.689, 23.941], [10.798, 14.147, 23.901], [10.374, 16.592, 23.952], [9.881, 7.686, 23.845], [13.727, 10.673, 23.924], [13.244, 13.172, 23.964], [12.766, 15.577, 23.926], [12.217, 18.111, 23.921], [16.047, 9.754, 23.88], [15.632, 12.159, 23.955], [15.102, 14.686, 23.896], [14.671, 17.099, 23.955], [14.178, 8.218, 23.935], [6.959, 11.218, 23.925], [17.538, 13.675, 23.994], [17.043, 16.134, 23.943], [16.564, 18.613, 23.957], [7.016, 7.349, 25.902], [8.928, 8.828, 25.902], [8.45, 11.294, 25.902], [7.972, 13.759, 25.902], [7.494, 16.225, 25.902], [11.319, 7.842, 25.902], [10.841, 10.308, 25.902], [10.363, 12.773, 25.902], [9.884, 15.238, 25.902], [9.406, 17.704, 25.902], [13.231, 9.322, 25.902], [12.753, 11.787, 25.902], [12.275, 14.252, 25.902], [11.797, 16.718, 25.902], [15.621, 8.336, 25.902], [15.143, 10.801, 25.902], [14.665, 13.266, 25.902], [14.187, 15.732, 25.902], [13.709, 18.197, 25.902], [17.533, 9.815, 25.902], [17.055, 12.28, 25.902], [16.577, 14.745, 25.902], [16.099, 17.211, 25.902], [7.972, 9.979, 27.903], [9.885, 11.458, 27.903], [9.406, 13.924, 27.903], [8.928, 16.389, 27.903], [8.45, 7.514, 27.903], [12.275, 10.472, 27.903], [11.797, 12.937, 27.903], [11.319, 15.403, 27.903], [10.841, 17.868, 27.903], [10.363, 8.993, 27.903], [14.187, 11.951, 27.903], [13.709, 14.417, 27.903], [13.231, 16.882, 27.903], [12.753, 8.007, 27.903], [16.577, 10.965, 27.903], [16.099, 13.43, 27.903], [15.621, 15.896, 27.903], [15.143, 18.361, 27.903], [14.665, 9.486, 27.903], [7.494, 12.444, 27.903], [7.016, 14.91, 27.903], [17.533, 17.375, 27.903], [17.055, 8.5, 27.903]]}, "run_times": ["search of a film's placings with PET-MAD (252 atoms): 346 s on 16 vCPUs (Intel Xeon).", "r²SCAN+rVV10 relaxation of a slab (252 atoms): 2,482 s on 60 vCPUs (Intel Xeon).", "r²SCAN+rVV10 relaxation of a slab, 4 runs (92 to 160 atoms): 217 to 2,296 s each on 16 vCPUs (AMD EPYC).", "r²SCAN+rVV10 levels of a slab (252 atoms): 397 s on 60 vCPUs (Intel Xeon)."]}